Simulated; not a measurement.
{"formula": "CsSbPo2", "space_group": "P2_1/c", "property": "point defect", "of": {"defect": "Sr on Cs's site"}, "method": {"name": "DD-RSH-CAM supercell at one k-point, with the atoms held where r²SCAN+rVV10 left them after a search in PBEsol, and corrected for its size", "program": "VASP 6.6.1, with our DFT code for the band gap and the permittivities, and pydefect 0.10.1 for the correction", "known_error": "Seventeen donors' levels were 0.19 eV from measured ones on average, but the six deeper than 0.1 eV were 0.4 off and the worst 1.7."}, "notes": ["Charges from +1 to −1 were calculated, in a supercell of 48 atoms whose images lie 11.1 Å apart. There, at one mean-value k-point, away from Γ, VASP relaxed twelve defect structures with PBEsol, and then, with r²SCAN+rVV10, the best at each charge that the defect held. A relaxation stops, often at its first step in the second functional, once it is predicted to gain under 4 meV more in the first or 8 meV in the second, and that gain is counted. One that runs out of steps may have up to 50 meV left. The size correction (after Kumagai and Oba) uses a static permittivity of 10 to 34 by axis.", "Only the nearest neighbours are listed, so longer bonds may be left out.", "A shallow level's depth isn't the hybrid's own, since the model takes its mass and permittivity from the study in r²SCAN.", "The remaining notes are on the crystal's structure and ground state.", "Rough estimates, from structures that learned potentials relaxed, put some other structures of this formula higher, and DFT didn't calculate them.", "Nearly all the compounds of Po from which the hull is built are copies of like elements' compounds, so a missing competing phase is likelier than usual.", "The ground state's band edges weren't searched for again with spin–orbit coupling, so its gap with that may be too wide. The ground state's two gaps alone don't show whether spin–orbit coupling has inverted the bands.", "Without spin–orbit coupling, the gap in r²SCAN+rVV10 of a compound of Pb, Bi or Po can be far wider than the real one, as it is in PbTe and Bi₂Te₃.", "With spin–orbit coupling a gap in r²SCAN+rVV10 is usually too narrow, unless the bands are inverted, so it needn't be nearer the real one than the gap without."], "structure": {"cell": {"a": 7.769, "b": 11.117, "c": 8.245, "beta": 103.47}, "sites": [["Cs", "4e", 0.1905, 0.0479, 0.2784], ["Sb", "4e", 0.4099, 0.6716, 0.3715], ["Po", "4e", 0.1449, 0.7564, 0.5354], ["Po", "4e", 0.3229, 0.0782, 0.7883]], "relaxed_in": "r²SCAN+rVV10", "starting_structure": "a guess, made by putting other elements into another crystal's structure, with its cell estimated from like compounds, by learned potentials and a fit to DFT's volumes"}, "values": {"host_band_gap_eV": 0.84, "stable_charges": [1, 0], "transition_levels": [{"charges": "+1/0", "above_valence_band_eV": 0.84, "below_conduction_band_eV": 0.0, "kind": "shallow donor"}]}, "ground_state": {"method": "r²SCAN+rVV10", "program": "our DFT code", "energy_above_hull_meV_per_atom": 20, "magnetic_order": "none"}, "notes_on_the_results": {"notes": ["VASP then ran DD-RSH-CAM on three of the defect's structures and on the perfect cell, with the atoms held. Those are the states that were stable in r²SCAN or might become so, and the hybrid hasn't tested any other charge. The valence-band top is the perfect cell's highest level, moved by r²SCAN's step from its k-point to the true top, and the gap of 0.8 eV is DD-RSH-CAM's by our DFT code. These values leave out spin–orbit coupling, which narrows the ground state's gap by 0.19 eV. DD-RSH-CAM's share of exact exchange falls from 100% at short range to 9% at long range, which is the inverse of the crystal's electronic permittivity, and is half way between at 0.4 Å.", "As the Fermi level rises through the gap, the defect's charge goes from +1 to 0. (+1/0) is shallow: no deeper state of its electron was found, and a hydrogen-like model with a calculated band mass of 0.21 free-electron masses binds it by under 0.01 eV. No negative state was found to be stable in the gap (though the crossing (+1/−1) lies only 0.10 eV inside the conduction band).", "Counting from the valence-band top, the study from r²SCAN+rVV10's energies, in HSE06's gap of 0.7 eV, has (+1/0) shallow, under 0.01 eV from the conduction-band bottom by a hydrogen-like model.", "At a charge of +1, it has 8 Po at 3.47 to 4.09 Å, 4 Sb at 4.05 to 4.52 Å and 1 Cs at 4.75 Å, where Cs had 5 Sb at 3.85 to 4.85 Å, 9 Po at 3.91 to 4.41 Å and 1 Cs at 4.96 Å (of which 1 Sb is now 5.32 Å away and 1 Po is now 4.54 Å away), and lies 0.7 Å off the site, and 2 Po atoms have moved 1.4 to 1.5 Å off their sites."]}, "run_times": {"this_property": ["Our DFT code, r²SCAN DFPT permittivity and Born charges with their ground state, 2 runs (16 atoms): 25 min (60 k-points, 576-point k-mesh for the field's response in a reduced basis) and 75 min (224 k-points, 1,152-point k-mesh for the field's response in a reduced basis) on 32 vCPUs (Intel Xeon).", "Our DFT code, RPA@r²SCAN dielectric matrix at one q-point with its ground state (16 atoms, 1 k-point, 2,889 empty bands, 100 eV screening cutoff): 1.9 min on 16 vCPUs (Intel Xeon).", "Our DFT code, DD-RSH-CAM single point (16 atoms, 20 k-points): 5.8 min on 32 vCPUs (Intel Xeon).", "Our DFT code, DD-RSH-CAM's screened stand-in single point with band energies (16 atoms, 20 k-points, bands at 5 k-points): 6.3 min on 32 vCPUs (Intel Xeon).", "Our DFT code, r²SCAN single point (16 atoms, 12 k-points): 47 s on 4 vCPUs (Intel Xeon).", "Our DFT code, r²SCAN single point (16 atoms, 60 k-points): 35 s on 16 vCPUs (Intel Xeon).", "Our DFT code, r²SCAN single point with band energies, 3 runs (16 atoms, 45 k-points): from 19 s (bands at 4 k-points) to 62 s (bands at 100 k-points) on 16 vCPUs (Intel Xeon), summing to 2.1 min.", "Our DFT code, HSE06 single point with band energies (16 atoms, 20 k-points, bands at 5 k-points): 4.0 min on 32 vCPUs (AMD EPYC).", "Our DFT code, r²SCAN DFPT Γ-point phonons, permittivity and Born charges with their ground state (16 atoms, 60 k-points): 2.4 h on 16 vCPUs (Intel Xeon).", "pydefect, finite-size charge corrections, 18 runs: 2 to 4 s each on 4 vCPUs (AMD EPYC), summing to 52 s.", "Its runs, timed or not, include those on the perfect crystal, and the semilocal search for the defect's structures."]}}